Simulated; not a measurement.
{"fragment": "SiCl4", "formula": "SiCl4", "covered_by": "I*, 8 in the cell, or 5.9 a nm²", "face": "Mo₃Si(110)", "about": "Part of a network of reactions for the thermal atomic layer deposition of Mo3Si on itself. The slab was cut from the crystal at rev-vdW-DF2's lattice (a = 4.891 Å), and is 6.7 Å thick, with its lowest 44% of atoms held and Si outermost. In rev-vdW-DF2 it had the lowest surface energy of 15 endings of 5 low-index faces that aren't polar, each in its smallest cell, at chemical potentials midway between those of the film's equilibria with its two neighbouring solids. In rev-vdW-DF2's tests of this slab with Cl, CO and an adatom, a finer k-mesh than the energies' moved an energy of adsorption by up to 0.008 eV (0.5%), a wider cell (where the site was the same) by 0.005 eV (0.3%), and more held layers by 0.05 eV (3.1%), where the percentages are of those energies' mean size.", "method": "Plane-wave PAW DFT in our DFT code. rev-vdW-DF2 made the structures and vibrations, from starts that learned potentials proposed, and r²SCAN+rVV10, optB88-vdW and RPBE are single points on those structures. optB88-vdW is close kin to rev-vdW-DF2, so their agreement shows little. RPBE has no dispersion, so it binds large fragments too weakly, to the slab and to each other. A star marks what is adsorbed. Energies are electronic, with no zero-point energy unless they say so. PET-MAD ran with D3 dispersion. The slab is Mo48Si24, with its lowest 32 atoms held, in a cell of 1.35 nm² by 27.5 Å, with a dipole correction. Its k-mesh is 2×2 shifted for structures and 3×3 shifted for energies, which are extrapolated from a Gaussian smearing of 0.2 eV. Each energy had a search for lower electronic states. rev-vdW-DF2's also tested for a magnet, and the other methods have spin only where it found one. In a bond or a structure the slab's atoms are marked (s) and the layer's (l), and z is from the slab's highest atom under the layer alone. Atoms count as bonded within 1.22 times the sum of their covalent radii plus 0.1 Å, and hollows of different stacking aren't told apart. Wavenumbers are with the slab held still, so by the reduced mass the stretch of a bond to one of its atoms is too low, by up to about half where that atom is much the lighter. The layer is held still too, so the stretch of a heavy atom's bond to one of its light atoms can be several times too low. The layer's copies are spectators, and whatever the equation names is added to them. Every structure has that same count, which stay whole on the slab but are arranged anew, and its energy is taken against the layer alone, as its own search arranged it, which needn't be the lowest way. What is added can squeeze the spectators into the rest of a small cell, which can cost more than on a wide face at this coverage. Only a metal atom that is added, bare or in a complex, may bond to spectators, and not if one of its ligands is their like. Any other bond to one counts as another species, and so as another step. Whether such a layer would form, or last at a process's temperature, isn't tested here.", "the_layer_alone_in_rev-vdW-DF2": {"copies_by_their_bonds": {"I to 1 Mo and 1 Si": 8}}, "known_errors": ["Against 9 binding energies of H, O and small molecules on Ru, Rh and Ir, derived from measurements, the mean absolute error was 0.33 eV (29% of the mean size) in rev-vdW-DF2, 0.49 (43%) in r²SCAN+rVV10, 0.33 (29%) in optB88-vdW and 0.29 (25%) in RPBE. In rev-vdW-DF2, all of them were too strong. RPBE's error is mostly that of NH₃ and two alkanes, which it binds too weakly or not at all. In rev-vdW-DF2, 7 differences between them of over 0.2 eV (0.61 on average) were 25% off, and 100% had the right sign. So rev-vdW-DF2 missed our pass mark (0.2 eV and 25%, with differences under 50% off and 85% right in sign). Trends between faces are barely tested. No measured case had a halogen, a precursor or a large ligand, or was on Mo or a compound.", "That check is of clean faces. Among spectators only two values were checked, water's binding among O on Ru and CO's barrier to burning among O on Rh (with 0.44 of a layer, against the measured 0.5), and the mean absolute error was 0.18 eV (20% of the mean size) in rev-vdW-DF2, 0.33 (37%) in r²SCAN+rVV10, 0.18 (21%) in optB88-vdW and 0.27 (30%) in RPBE. These are too few for a pass.", "A lower arrangement may exist. A fragment that is no step's reactant has seldom had such a start.", "Of 161 random states and tops on covered faces, a search twice as long from another seed found one lower by over 0.1 eV for 29 (18%), by 1.12 eV at most, and only a higher one for 25. It found one for 1 of the 2 that had none.", "In 14 random cases with no spin in the narrower cells, VASP's r²SCAN+rVV10 gave the saddles' heights over their two ends within 0.008 eV of this program's on average (1.0% of their mean size), and 0.04 eV at worst."], "search": "The learned potential PET-MAD relaxed 56 starts, and then 32 changes to the lowest. The starts brought the free molecule down onto the layer or into a hole in it, or took its poses from the clean face, so a lower form may lie behind a barrier. Another learned potential relaxed the lowest again. DFT relaxed 5 of the proposed structures.", "reaction": "SiCl4(g) → SiCl4*", "its_energy_eV": {"covered": {"rev-vdW-DF2": -0.31, "r²SCAN+rVV10": -0.34, "optB88-vdW": -0.43, "RPBE": 0.17, "range": "0.60 eV, 192% of their mean size (0.12 eV without RPBE)", "signs": "differ, but only by RPBE's"}, "clean": {"rev-vdW-DF2": -0.43, "r²SCAN+rVV10": -0.47, "optB88-vdW": -0.54, "RPBE": 0.3}}, "rise_from_the_clean_face_eV": {"rev-vdW-DF2": 0.13, "r²SCAN+rVV10": 0.13, "optB88-vdW": 0.11, "RPBE": -0.13, "range": "0.26 eV, 208% of their mean size (0.02 eV without RPBE)", "signs": "differ, but only by RPBE's"}, "in_rev-vdW-DF2": {"bonded": "it lies clear of the slab", "bonded_on_the_clean_face": "no bond to the slab", "bonds_to_the_slab_Å": "none, and the nearest contact is 5.33 Å", "own_bonds_Å": {"Cl1–Si2": 2.04, "Si2–Cl3": 2.04, "Si2–Cl4": 2.04, "Si2–Cl5": 2.04}, "bader_charge_e": -0.02, "bader_charges_e": {"Cl1": -0.72, "Si2": 2.87, "Cl3": -0.73, "Cl4": -0.72, "Cl5": -0.72}, "work_function_eV": {"the_layer_alone": 4.83, "with_it": 4.79}, "wavenumbers_cm-1": "12 12 25 27 31 34 139 140 207 207 208 395 582 583 594", "to_the_nearest_spectators_Å": ["Cl4–I(l) 3.93", "Cl3–I(l) 3.94", "Cl3–I(l) 4.03"], "structure_Å": "Cl1 0.00 0.00 8.08; Si2 -0.09 -0.12 6.05; Cl3 1.00 1.38 5.22; Cl4 -2.04 0.04 5.46; Cl5 0.65 -1.92 5.45; I(l) -1.45 -1.96 2.13; I(l) 2.64 -0.45 2.13; I(l) -1.38 2.40 2.14"}, "run_times": ["a search for a fragment's layers with the learned potential PET-MAD (84 atoms): 1,198 s on 16 vCPUs (AMD EPYC).", "anneals by molecular dynamics, and relaxations with a learned potential, and not DFT (80 atoms): 90 s on one shared H100.", "relaxations with a learned potential, and not DFT, 2 runs (80 to 85 atoms): 1 to 2 s each on one shared H100.", "rev-vdW-DF2 relaxation of a slab in our DFT code, 8 runs (80 to 85 atoms): 91 to 903 s each on 16 vCPUs (AMD EPYC, Intel Xeon).", "rev-vdW-DF2 single point on a slab in our DFT code, with a search for lower electronic states, 4 runs (80 to 85 atoms): 63 to 412 s each on 16 vCPUs (AMD EPYC, Intel Xeon).", "a search for a fragment's poses with the learned potential PET-MAD (77 atoms): 465 s on 16 vCPUs (AMD EPYC).", "a search for a fragment's poses among spectators with the learned potential PET-MAD (85 atoms): 248 s on 16 vCPUs (AMD EPYC).", "r²SCAN+rVV10 single point on a slab in our DFT code, with a search for lower electronic states, 2 runs (80 to 85 atoms): 219 to 249 s each on 16 vCPUs (AMD EPYC).", "optB88-vdW single point on a slab in our DFT code, with a search for lower electronic states, 2 runs (80 to 85 atoms): 54 to 74 s each on 16 vCPUs (AMD EPYC).", "RPBE single point on a slab in our DFT code, with a search for lower electronic states, 2 runs (80 to 85 atoms): 48 to 118 s each on 16 vCPUs (AMD EPYC, Intel Xeon).", "rev-vdW-DF2 force constants of an adsorbate by finite differences in our DFT code (85 atoms): 1,183 s on 16 vCPUs (Intel Xeon)."]}